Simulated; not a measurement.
{"step": "C2H5* → CH3CH* + H*", "face": "HfN(100)", "about": "Part of a network of reactions for the thermal atomic layer deposition of HfN on itself. The slab was cut from the crystal at rev-vdW-DF2's lattice (a = 4.529 Å), and is 6.9 Å thick, with its lowest 50% of atoms held and Hf and N outermost. In rev-vdW-DF2 it had the lowest surface energy of 6 endings with the film's own formula, of 6 low-index faces that aren't polar, each in its smallest cell. In rev-vdW-DF2's tests of this slab with Cl, CO and an adatom, a finer k-mesh than the energies' moved an energy of adsorption by up to 0.02 eV (1.1%), a wider cell (where the site was the same) by 0.01 eV (0.6%), and more held layers by 0.07 eV (3.0%), where the percentages are of those energies' mean size. Its low work function can bring the program's warning of density in the vacuum, but 7.5 Å more vacuum moved the energies of NH₃, NH₂ and Br by at most 0.001 eV (0.1% of their binding). Vibrations are taken on a rigid slab, so by the reduced mass the stretch of a bond to one of its N, other than H's, can be a quarter or more too low.", "method": "Plane-wave PAW DFT in our DFT code. rev-vdW-DF2 made the structures and vibrations, from starts that learned potentials proposed, and r²SCAN+rVV10, optB88-vdW and RPBE are single points on those structures. optB88-vdW is close kin to rev-vdW-DF2, so their agreement shows little, and RPBE has no dispersion, so it binds large fragments too weakly. A star marks what is adsorbed. Each fragment is alone in its cell on a clean face, where a film that grows is crowded and rough. Energies are electronic, with no zero-point energy unless they say so. The slab is Hf40N40, with its lowest 40 atoms held, in a cell of 1.03 nm² by 25 Å, with a dipole correction. Its k-mesh is 2×2 shifted for structures and 3×3 for energies, which are extrapolated from a Gaussian smearing of 0.2 eV. Each energy had a search for lower electronic states. rev-vdW-DF2's also tested for a magnet, and the other methods have spin only where it found one. Wavenumbers are with the slab held still, so by the reduced mass the stretch of a bond to one of its atoms is too low, by up to about half where that atom is much the lighter. Reactants and products are each at their lowest found, and apart, from runs that aren't among those timed here. Atoms count as bonded within 1.22 times the sum of their covalent radii plus 0.1 Å, and hollows of different stacking aren't told apart.", "search": "The learned potential PET-MAD began 18 scans and 40 guesses with the bonds half made, and refined the lowest, which it also tried at 24 other places. Another learned potential climbed from 32 copies of the lowest tops. DFT tried 2 of the lowest paths, and a lower one may exist. Moves between sites and conformers are taken to be faster than the step. One calculator jumped between all these structures, which is the likely cause of any warning on its trajectory's energy.", "known_errors": ["Against 15 barriers of small molecules on Ru, Rh, Ir and NiAl, derived from measurements (three are those of functionals that match molecular beams, one of them RPBE), the mean absolute error was 0.41 eV (46% of the mean size) in rev-vdW-DF2, 0.50 (55%) in r²SCAN+rVV10, 0.35 (39%) in optB88-vdW and 0.16 (18%) in RPBE. On average rev-vdW-DF2 put the 7 from the gas 0.56 eV (77%) too low, the 5 splittings on the surface 0.29 eV (31%) too low and the 3 recombinations 0.28 eV (22%) too high. In rev-vdW-DF2, 29 differences between them of over 0.2 eV (0.87 on average) were 58% off, and 86% had the right sign. So rev-vdW-DF2 missed our pass mark (0.2 eV and 25%, with differences under 50% off and 85% right in sign). RPBE met it. Trends between faces are barely tested. No measured case had a halogen, a precursor or a large ligand, or was on Mo or a silicide.", "A random 162 steps were searched again on PET-MAD alone, about three times as hard and from another seed. In rev-vdW-DF2 its top was over 0.1 eV lower (about 14% of a typical barrier) in 24, and that much higher in 11. Only 10 of the lower ones were converged saddles that lead to the products, and those were at most 0.5 eV lower.", "As a test of the program alone, VASP made r²SCAN+rVV10 single points on the same structures for 1099 steps of smaller fragments without spin. Its barriers differed from our DFT code's by a mean 0.004 eV (0.6% of their mean size), and by at most 0.03."], "outcome": "The top is a saddle that was converged on DFT's forces, with a negative curvature along its mode. DFT relaxations from its two sides gave the structures before and after it. Those could stop at 0.05 eV/Å, so either may be a shelf and no true minimum.", "top_above_the_reactants_eV": {"rev-vdW-DF2": 1.46, "r²SCAN+rVV10": 1.49, "optB88-vdW": 1.41, "RPBE": 1.51, "range": "0.10 eV, 7% of their mean size (0.08 eV without RPBE)"}, "reaction_energy_eV": {"rev-vdW-DF2": 0.85, "r²SCAN+rVV10": 0.65, "optB88-vdW": 0.74, "RPBE": 0.81, "range": "0.20 eV, 26% of their mean size (0.20 eV without RPBE)", "signs": "agree"}, "rates": {"about": "By transition-state theory, at kT/h over the highest in free energy of the top and the two sides, with no tunnelling, diffusion or count of equivalent paths. Where two fragments meet, a constant is per site, and is to be multiplied by both coverages. The adsorbate's atoms vibrate harmonically on a rigid slab, with imaginary modes and those under 50 cm⁻¹ raised to that, which understates the entropy of what is loosely bound.", "°C": [200, 300, 400], "forward": {"rev-vdW-DF2_zero_point_change_to_the_top_eV": -0.16, "rev-vdW-DF2_prefactor_over_the_top_at_300_°C_per_s": "5.2e+12", "log10_rate_constant_per_s": {"rev-vdW-DF2": [-1.2, 1.3, 3.0], "r²SCAN+rVV10": [-1.5, 1.0, 2.8], "optB88-vdW": [-0.7, 1.7, 3.4], "RPBE": [-1.8, 0.8, 2.6], "range": [1.1, 0.9, 0.8], "range_without_RPBE": [0.8, 0.7, 0.6]}}, "backward": {"rev-vdW-DF2_zero_point_change_to_the_top_eV": 0.0, "rev-vdW-DF2_prefactor_over_the_top_at_300_°C_per_s": "9.7e+12", "log10_rate_constant_per_s": {"rev-vdW-DF2": [6.4, 7.6, 8.4], "r²SCAN+rVV10": [4.0, 5.6, 6.7], "optB88-vdW": [5.7, 7.0, 7.9], "RPBE": [5.5, 6.8, 7.7], "range": [2.4, 2.0, 1.7], "range_without_RPBE": [2.4, 2.0, 1.7]}}}, "in_rev-vdW-DF2": {"apart": {"C2H5*": "C to 1 Hf", "CH3CH*": "C to 2 Hf", "H*": "H to 1 Hf"}, "along_the_path": {"before": {"eV_against_the_top_on_the_structures_mesh": -1.41, "parting_C1–H3_Å": 1.11, "bonded": "C to 1 Hf"}, "top": {"eV_against_the_top_on_the_structures_mesh": 0.0, "parting_C1–H3_Å": 1.93, "bonded": "C to 2 Hf; H to 1 Hf"}, "after": {"eV_against_the_top_on_the_structures_mesh": -0.61, "parting_C1–H3_Å": 4.83, "bonded": "C to 2 Hf; H to 1 Hf"}}, "at_the_top": {"bonds_to_the_slab_Å": {"C1–Hf(s)": [2.23, 2.85], "H3–Hf(s)": [1.92]}, "own_bonds_Å": {"C1–H2": 1.1, "C1–C4": 1.51, "C4–H5": 1.11, "C4–H6": 1.1, "C4–H7": 1.1}, "bader_charge_e": -1.03, "bader_charges_e": {"C1": -0.52, "H2": -0.02, "H3": -0.43, "C4": 0.02, "H5": -0.06, "H6": -0.01, "H7": -0.01}, "work_function_eV": {"clean": 2.87, "with_it": 3.3}, "d_band_centre_of_the_bonded_atoms_when_clean_eV": 1.44, "largest_move_of_a_slab_atom_Å": 0.27, "wavenumbers_cm-1": "695i 97 105 191 220 266 424 474 851 896 950 1025 1198 1321 1406 1424 1517 2846 2912 2937 2956", "structure_Å": "C1 0.00 0.00 2.11; H2 0.84 0.46 2.65; H3 -0.58 1.84 2.04; C4 -1.11 -0.37 3.07; H5 -2.06 -0.58 2.53; H6 -1.33 0.40 3.83; H7 -0.85 -1.30 3.60; Hf(s) -0.61 1.94 0.12; Hf(s) 0.35 -0.94 0.12"}}, "run_times": ["a search for a fragment's poses with the learned potential PET-MAD (87 atoms): 139 s on 16 vCPUs (AMD EPYC).", "a search for a step's saddles with the learned potential PET-MAD (87 atoms): 1,139 s on 16 vCPUs (Intel Xeon).", "rev-vdW-DF2 search for a saddle and its ends in our DFT code, with the learned potential PET-MAD choosing the steps (87 atoms): 4,537 s on 16 vCPUs (Intel Xeon).", "rev-vdW-DF2 relaxation of a slab in our DFT code (80 atoms): 41 s on 16 vCPUs (AMD EPYC).", "rev-vdW-DF2 single point on a slab in our DFT code, with a search for lower electronic states, 3 runs (80 to 87 atoms): 50 to 641 s each on 16 vCPUs (AMD EPYC, Intel Xeon).", "r²SCAN+rVV10 single point on a slab in our DFT code, with a search for lower electronic states, 2 runs (80 to 87 atoms): 185 to 350 s each on 16 vCPUs (AMD EPYC).", "optB88-vdW single point on a slab in our DFT code, with a search for lower electronic states, 2 runs (80 to 87 atoms): 68 to 225 s each on 16 vCPUs (AMD EPYC, Intel Xeon).", "RPBE single point on a slab in our DFT code, with a search for lower electronic states, 2 runs (80 to 87 atoms): 60 to 183 s each on 16 vCPUs (AMD EPYC, Intel Xeon).", "searches for saddles and their ends with a learned potential, and not DFT (87 atoms): 24 s on one shared H100.", "rev-vdW-DF2 force constants of an adsorbate by finite differences in our DFT code, 2 runs (87 atoms): 504 to 1,691 s each on 16 vCPUs (Intel Xeon)."]}